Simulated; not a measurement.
{"formula": "PrAs", "space_group": "Fm-3m", "property": "relaxed structure and ground state", "method": {"name": "r²SCAN", "program": "our DFT code", "in_general": "The crystal is relaxed with density functional theory in our DFT code, a plane-wave PAW code, using r²SCAN, a meta-GGA functional, with spin. DFT starts from a learned potential's guess (PET-MAD or PET-OMat) where that lies near the starting structure, and from the starting structure too where the guess goes far. A few collinear magnetic orders are tried wherever a moment survives, and the relaxation keeps the starting symmetry unless such an order lowers it. All this is at 0 K, for perfectly ordered crystals, without zero-point energy, spin–orbit coupling, a Hubbard U or long-range dispersion forces.", "caveats": ["Holding 4f in the core leaves false steps in formation energy. Beyond La's own error against measurement, our sesquioxides in plain r²SCAN are bound too weakly by 0.4 eV for each Pr, 0.25 for Nd and 0.1 for Sm, and too strongly by up to 0.1 for Tb to Er and 0.2 for Tm.", "The steps are smaller in alloys. The energy above competing phases mostly cancels these steps. A frozen 4f shell overstates the lanthanides' contraction. In our r²SCAN tests against measured cells, insulators' volumes were typically 2% too large with Pr or Nd and 1 to 2% too small with Dy to Tm, against 0.5% too large with Y, La or Lu.", "Our PAW files hold the 4f electrons of Pr in the core, as those of a trivalent ion, so its 4f moments and levels are left out unless a method treats that shell by name."]}, "notes": ["Pr is calculated as trivalent, with its 4f electrons held in the core, so their moment and levels are left out. Its PAW file is pslibrary's, regenerated by Quantum ESPRESSO 7.5's atomic code with an added f projector that was set by agreement with VASP.", "Holding 4f in the core leaves false steps in formation energy. Beyond La's own error against measurement, our sesquioxides in plain r²SCAN are bound too weakly by 0.4 eV for each Pr, 0.25 for Nd and 0.1 for Sm, and too strongly by up to 0.1 for Tb to Er and 0.2 for Tm. Gd's and Lu's, with 4f in the valence, are 0.15 and 0.2 too weak on that scale. The steps are smaller in alloys. The energy above competing phases mostly cancels these steps. A frozen 4f shell overstates the lanthanides' contraction. In our r²SCAN tests against measured cells, insulators' volumes were typically 2% too large with Pr or Nd and 1 to 2% too small with Dy to Tm, against 0.5% too large with Y, La or Lu."], "structure": {"cell": {"a": 6.093}, "sites": [["Pr", "4a", 0, 0, 0], ["As", "4b", 0.5, 0.5, 0.5]], "relaxed_in": "r²SCAN", "starting_structure": "a measured one from the Crystallography Open Database", "before_relaxation": {"space_group": "Fm-3m", "cell": {"a": 5.997}, "sites": [["Pr", "4a", 0, 0, 0], ["As", "4b", 0.5, 0.5, 0.5]]}}, "values": {"volume_Å3_per_atom": 28.28, "density_g_per_cm3": 6.34, "formation_energy_eV_per_atom": -1.77, "band_gap_eV": 0.0, "magnetic_order_without_4f_moments": "none"}, "measured": ["Measured at an unlisted temperature: a = 5.997 Å (Wyckoff, Crystal Structures, volume 1, 1963; COD 9008698). The relaxed volume is 4.9% larger."], "notes_on_the_results": {"notes": ["Relaxed PrAs: space group Fm-3m, 2 atoms in the primitive cell, 28.28 Å³ per atom, 6.34 g/cm³", "Neighbours: Pr has 6 As at 3.05 Å [PrAs₆ octahedron]. As has 6 Pr at 3.05 Å.", "Formation energy: −1.770 eV per atom, from double hcp Pr (space group P6_3/mmc) and black As (space group Cmce, not its usual form).", "Magnetism: no moments. No lower state came from starting with parallel spins. Pr's 4f moment is left out, since its 4f electrons are held in the core.", "Band gap (r²SCAN): none, as the valence and conduction bands overlap, by at least 0.59 eV. The density of states at the Fermi level, averaged over about 0.1 eV, is 0.08 per eV per atom."]}, "run_times": {"this_calculation": ["Our DFT code, r²SCAN single point, 4 runs (2 atoms): from 1 s (1,024 k-points, light settings) to 7 s (1,024 k-points, spin-polarised, light settings) on 4 vCPUs, summing to 13 s.", "Our DFT code, r²SCAN relaxation, 2 runs (2 atoms, 4 steps): 7 s (12×12×12 k-mesh) and 8 s (16×16×16 k-mesh) on 4 vCPUs (AMD EPYC).", "Our DFT code, r²SCAN single point with band energies, 3 runs (2 atoms, 9×9×9 k-mesh): from 5 s (bands at 132 k-points) to 8 s (bands at 413 k-points) on 4 vCPUs (Intel Xeon), summing to 18 s.", "Together these used 3.1 vCPU-minutes."]}}